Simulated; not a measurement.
{"material": "amorphous Tm₀.₉Hf₀.₁O₁.₅₅ on 4H-SiC", "family": "amorphous insulators on GaN and silicon carbide", "design": {"channel": "4H-SiC", "host": "Tm", "guest": "Hf", "share": 0.1, "nitrogen": 0}, "what": "one cell of amorphous Tm₀.₉Hf₀.₁O₁.₅₅", "formula": "Hf4Tm36O62", "method": "Quenched from the melt with the learned potential PET-MAD, which also gave the vibrations, and relaxed with its cell in r²SCAN (our DFT code). The gap with vibrations is from one snapshot, so its difference from the gap at rest is noisy. A gap is at Γ. It passes over one filled level for every 20 anions, and up to as many empty ones that are spread over fewer than ten atoms. The optical permittivity is from r²SCAN in VASP.", "check_against_measurements": {"summary": "Barriers for holes were compared with 18 photoemission values from three groups, mostly of simple oxides on GaN. A change of insulator within one group's values was 0.63 eV off, against 1.03 eV for predicting no change, but among the metal oxides alone it was hardly better than predicting no change. Barriers for electrons failed the same check (1.6 eV off, no better than no change), and oxynitrides, the interface's own dipole and the other properties are unchecked.", "properties": {"barrier for holes": {"bar": "missed, with an error in a change of 0.63 eV, where 0.5 was allowed and predicting no change gives 1.03", "least_change_taken_as_resolved": "0.65 eV"}}, "failed": {"barrier for electrons": "an error in a change of 1.63 eV, against a bar of 0.50 and 1.60 for predicting no change"}}, "known_limit": "Against 12 measured cases on GaN and SiC, ten of this method's conduction edges were within about 0.8 eV, as often high as low. MgO's was about 3 eV too low, and that of an oxide of Al and Ti 1.5 eV too high. So a change in the barrier for electrons between insulators was no better than predicting none. Where our DFT code holds a lanthanide's 4f shell in the core, it uses pslibrary's PAW files with an added f projector. That projector was set by agreement with VASP, so a repeat in VASP isn't wholly independent.", "caveats": ["The learned potential treated Tm as Lu. DFT has Tm with its 4f shell in the core, so the edges leave out any 4f levels.", "By our own rule, a cell is partly crystallised if its cations' strongest Bragg peak is over half a perfect crystal's. Glassy ones have 0.15 to 0.4 of it, and some lie between.", "The hybrid's gaps of these glasses can miss those of real films by about 2 eV either way. Silica's is 9.9 eV against a measured 8.9 (Afanas'ev and Stesmans, 2000), and MgO's barriers on GaN are 2.3 eV for holes and 0.1 for electrons, against a measured 1.2 and 2.8 (Supardan and colleagues, 2019)."], "quench_ps": 14.4, "partly_crystallised": false, "density_g_cm3": 9.086, "optical_permittivity_zz": 3.749, "gap_ev": {"r2scan": 4.341, "hse06": 5.338, "dielectric_dependent_pbe0": 6.227, "dielectric_dependent_pbe0_with_vibrations": 5.958}, "cations": {"Hf": {"anions_around": 6.0, "median_bond_angstrom": 2.093}, "Tm": {"anions_around": 6.389, "median_bond_angstrom": 2.242}}, "largest_force_left_ev_angstrom": 0.018, "structure_from_learned_potential": {"lattice_angstrom": [[11.214, 0.0, 0.0], [0.0, 11.214, 0.0], [0.0, 0.0, 11.214]], "sites_fractional": [["Tm", 0.8599, 0.3356, 0.7795], ["O", 0.9582, 0.2015, 0.8772], ["Tm", 0.3723, 0.2948, 0.8338], ["O", 0.9966, 0.5633, 0.3668], ["Tm", 0.8302, 0.0766, 0.9616], ["O", 0.9024, 0.3343, 0.3661], ["O", 0.4499, 0.1902, 0.6863], ["O", 0.1947, 0.137, 0.1029], ["O", 0.0634, 0.542, 0.6001], ["Tm", 0.057, 0.0961, 0.7515], ["Hf", 0.3896, 0.5577, 0.684], ["Tm", 0.6407, 0.5241, 0.269], ["O", 0.4327, 0.0811, 0.1707], ["O", 0.5387, 0.6924, 0.6394], ["Tm", 0.6903, 0.7288, 0.5081], ["O", 0.367, 0.3295, 0.2289], ["O", 0.3885, 0.2081, 0.4286], ["Tm", 0.6139, 0.1117, 0.7493], ["Tm", 0.0673, 0.4473, 0.2429], ["O", 0.6605, 0.966, 0.8974], ["O", 0.1559, 0.9616, 0.8735], ["O", 0.9191, 0.9686, 0.8306], ["Tm", 0.5303, 0.8369, 0.783], ["Tm", 0.2116, 0.8368, 0.7363], ["Tm", 0.2604, 0.975, 0.0371], ["O", 0.3385, 0.8408, 0.172], ["Tm", 0.6292, 0.3123, 0.9915], ["Tm", 0.7319, 0.7779, 0.0339], ["O", 0.5912, 0.7034, 0.9113], ["O", 0.4239, 0.9112, 0.943], ["O", 0.8091, 0.8697, 0.4749], ["O", 0.5863, 0.8708, 0.1253], ["O", 0.6559, 0.9548, 0.6504], ["O", 0.602, 0.0714, 0.3553], ["Tm", 0.3516, 0.0736, 0.5647], ["Hf", 0.3591, 0.4664, 0.1146], ["O", 0.0875, 0.7983, 0.3435], ["Hf", 0.4022, 0.7889, 0.5259], ["Tm", 0.5284, 0.2305, 0.2821], ["Tm", 0.9561, 0.6371, 0.7338], ["Tm", 0.8886, 0.4769, 0.4895], ["O", 0.3211, 0.3913, 0.6014], ["Tm", 0.0036, 0.1962, 0.4531], ["O", 0.819, 0.4901, 0.6745], ["O", 0.7291, 0.2144, 0.8536], ["Tm", 0.4516, 0.7366, 0.0557], ["Tm", 0.4893, 0.9259, 0.2887], ["Tm", 0.845, 0.896, 0.6708], ["Tm", 0.0045, 0.8397, 0.9464], ["O", 0.5365, 0.7773, 0.4042], ["O", 0.1552, 0.3107, 0.3628], ["O", 0.2952, 0.6301, 0.0461], ["O", 0.5297, 0.3994, 0.398], ["O", 0.8645, 0.693, 0.9123], ["O", 0.192, 0.2391, 0.822], ["O", 0.1801, 0.0295, 0.62], ["O", 0.9974, 0.2842, 0.6312], ["O", 0.1074, 0.8815, 0.1016], ["O", 0.7769, 0.718, 0.6859], ["O", 0.9388, 0.0501, 0.5811], ["O", 0.5342, 0.4524, 0.7188], ["O", 0.1047, 0.7117, 0.8432], ["Tm", 0.1428, 0.6428, 0.4557], ["Tm", 0.8775, 0.5343, 0.03], ["O", 0.7361, 0.5681, 0.4277], ["Tm", 0.1409, 0.3903, 0.6957], ["O", 0.1907, 0.4063, 0.066], ["O", 0.0468, 0.6112, 0.0955], ["Tm", 0.6772, 0.5783, 0.7804], ["Tm", 0.5348, 0.3212, 0.5717], ["O", 0.866, 0.9059, 0.0734], ["O", 0.4029, 0.9138, 0.6622], ["O", 0.3519, 0.7102, 0.7694], ["O", 0.4992, 0.1681, 0.9195], ["O", 0.4861, 0.5815, 0.1754], ["O", 0.6843, 0.1407, 0.0884], ["O", 0.0107, 0.4616, 0.8452], ["O", 0.9411, 0.3694, 0.1136], ["O", 0.2211, 0.7934, 0.5474], ["O", 0.015, 0.8069, 0.647], ["Tm", 0.0781, 0.2553, 0.0116], ["Tm", 0.8294, 0.2416, 0.2133], ["O", 0.3445, 0.6052, 0.5125], ["O", 0.869, 0.0978, 0.3384], ["O", 0.6627, 0.3498, 0.1874], ["O", 0.2331, 0.5521, 0.2923], ["Tm", 0.2543, 0.165, 0.2792], ["O", 0.7454, 0.4472, 0.9116], ["Tm", 0.9812, 0.9802, 0.2183], ["Tm", 0.3293, 0.415, 0.4065], ["Tm", 0.7419, 0.0503, 0.4764], ["Hf", 0.5471, 0.0293, 0.0281], ["O", 0.3636, 0.9418, 0.4279], ["O", 0.2805, 0.4767, 0.809], ["O", 0.9479, 0.1316, 0.1078], ["O", 0.1098, 0.0603, 0.3572], ["Tm", 0.1787, 0.7264, 0.1906], ["O", 0.7503, 0.6203, 0.1388], ["O", 0.6836, 0.2081, 0.5925], ["Tm", 0.1579, 0.558, 0.9388], ["Tm", 0.0764, 0.918, 0.4945], ["O", 0.4544, 0.3954, 0.9841]]}, "structure_after_r2scan": {"lattice_angstrom": [[11.391, -0.067, 0.242], [-0.067, 11.26, -0.066], [0.242, -0.066, 11.102]], "sites_fractional": [["Tm", 0.8698, 0.3358, 0.7841], ["O", 0.9558, 0.1954, 0.8791], ["Tm", 0.3712, 0.296, 0.8364], ["O", 0.0063, 0.5725, 0.3716], ["Tm", 0.8247, 0.0722, 0.9575], ["O", 0.9109, 0.3417, 0.3672], ["O", 0.4584, 0.1962, 0.6841], ["O", 0.1818, 0.1419, 0.1078], ["O", 0.0615, 0.5192, 0.6074], ["Tm", 0.0639, 0.0913, 0.7524], ["Hf", 0.3918, 0.5604, 0.691], ["Tm", 0.6261, 0.5277, 0.2642], ["O", 0.4175, 0.0773, 0.1683], ["O", 0.5243, 0.6902, 0.6221], ["Tm", 0.682, 0.7291, 0.4951], ["O", 0.3685, 0.3291, 0.226], ["O", 0.3808, 0.2078, 0.4235], ["Tm", 0.619, 0.121, 0.7463], ["Tm", 0.0702, 0.4467, 0.2482], ["O", 0.6557, 0.9738, 0.8892], ["O", 0.1531, 0.9646, 0.8855], ["O", 0.9211, 0.9578, 0.8204], ["Tm", 0.5739, 0.8337, 0.7613], ["Tm", 0.2658, 0.8511, 0.7749], ["Tm", 0.2513, 0.9782, 0.0509], ["O", 0.3303, 0.8376, 0.1624], ["Tm", 0.6236, 0.3143, 0.9927], ["Tm", 0.7269, 0.775, 0.0411], ["O", 0.6036, 0.7089, 0.9086], ["O", 0.4071, 0.9196, 0.9314], ["O", 0.7949, 0.8738, 0.4547], ["O", 0.5713, 0.8709, 0.1115], ["O", 0.6741, 0.9675, 0.6447], ["O", 0.5709, 0.0627, 0.3642], ["Tm", 0.3793, 0.0722, 0.5589], ["Hf", 0.3523, 0.4717, 0.1187], ["O", 0.1265, 0.7942, 0.3636], ["Hf", 0.3983, 0.781, 0.5232], ["Tm", 0.5205, 0.2254, 0.2748], ["Tm", 0.9632, 0.6309, 0.7381], ["Tm", 0.8847, 0.4876, 0.4851], ["O", 0.3339, 0.389, 0.6057], ["Tm", 0.9998, 0.1945, 0.4563], ["O", 0.8249, 0.4951, 0.6793], ["O", 0.732, 0.2182, 0.8528], ["Tm", 0.4394, 0.7365, 0.0225], ["Tm", 0.4677, 0.9153, 0.2773], ["Tm", 0.8616, 0.8891, 0.6429], ["Tm", 0.0048, 0.8401, 0.9474], ["O", 0.53, 0.7749, 0.392], ["O", 0.153, 0.3128, 0.3724], ["O", 0.2881, 0.6284, 0.0481], ["O", 0.521, 0.4019, 0.3934], ["O", 0.8666, 0.6896, 0.9124], ["O", 0.1909, 0.2401, 0.83], ["O", 0.2139, 0.0403, 0.6351], ["O", 0.0045, 0.2672, 0.6419], ["O", 0.0962, 0.8795, 0.1132], ["O", 0.7416, 0.7342, 0.6874], ["O", 0.9782, 0.0313, 0.577], ["O", 0.535, 0.4597, 0.7204], ["O", 0.1119, 0.7173, 0.8365], ["Tm", 0.1316, 0.6533, 0.4888], ["Tm", 0.8797, 0.5347, 0.0348], ["O", 0.7292, 0.5644, 0.4232], ["Tm", 0.1492, 0.3802, 0.6941], ["O", 0.189, 0.4066, 0.0652], ["O", 0.0441, 0.6114, 0.0979], ["Tm", 0.6812, 0.5722, 0.7886], ["Tm", 0.5374, 0.3319, 0.5692], ["O", 0.8586, 0.9084, 0.0725], ["O", 0.4304, 0.9071, 0.6565], ["O", 0.3777, 0.7008, 0.8108], ["O", 0.4992, 0.1719, 0.9154], ["O", 0.4864, 0.5869, 0.1573], ["O", 0.6655, 0.1408, 0.0902], ["O", 0.0111, 0.4588, 0.8536], ["O", 0.9434, 0.3727, 0.1176], ["O", 0.2289, 0.7923, 0.5964], ["O", 0.9945, 0.7599, 0.5988], ["Tm", 0.076, 0.2568, 0.0094], ["Tm", 0.8277, 0.2535, 0.2169], ["O", 0.3308, 0.6038, 0.5202], ["O", 0.8594, 0.1098, 0.3445], ["O", 0.662, 0.3531, 0.1874], ["O", 0.2416, 0.5408, 0.2822], ["Tm", 0.2497, 0.172, 0.2794], ["O", 0.7476, 0.4472, 0.9175], ["Tm", 0.9673, 0.9886, 0.2199], ["Tm", 0.325, 0.416, 0.4089], ["Tm", 0.7195, 0.0479, 0.4649], ["Hf", 0.5363, 0.0299, 0.0191], ["O", 0.3403, 0.9298, 0.4291], ["O", 0.2775, 0.4754, 0.8092], ["O", 0.9344, 0.1334, 0.1088], ["O", 0.1045, 0.0623, 0.3518], ["Tm", 0.1752, 0.7217, 0.1959], ["O", 0.7508, 0.6224, 0.145], ["O", 0.6828, 0.2138, 0.5783], ["Tm", 0.1572, 0.5605, 0.9391], ["Tm", 0.13, 0.9292, 0.4951], ["O", 0.4518, 0.3966, 0.9824]]}, "run_times": ["r²SCAN and HSE06 on the channel's crystal in our DFT code (8 atoms): 8 s on 16 vCPUs (Intel Xeon).", "melt, quench and vibrations of the glass with PET-MAD, 6 runs (102 atoms): 2,178 to 2,396 s each on 4 vCPUs (AMD EPYC).", "r²SCAN relaxation of the glass in our DFT code, 6 runs (102 atoms): 205 to 801 s each on 16 vCPUs (Intel Xeon).", "levels of the glass in our DFT code, once with HSE06 and twice with dielectric-dependent PBE0, 6 runs (102 atoms): 375 to 832 s each on 16 vCPUs (Intel Xeon).", "melt and quench of the insulator on the channel with PET-MAD, 10 runs (272 atoms): 679 to 2,833 s each on 16 vCPUs (AMD EPYC, Intel Xeon).", "r²SCAN relaxation of the stack in our DFT code, 10 runs (368 atoms): 274 to 863 s each on 16 vCPUs (Intel Xeon)."]}